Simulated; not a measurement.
{"step": "Si2Cl6* → 2 SiCl3*", "covered_by": "Si*, 25 in the cell, or 15.8 a nm²", "face": "PtSi(011)", "about": "Part of a network of reactions for the thermal atomic layer deposition of PtSi on itself. The slab was cut from the crystal at rev-vdW-DF2's lattice (a = 5.657, b = 3.626, c = 5.967 Å), and is 8.2 Å thick, with its lowest 50% of atoms held and Si outermost. In rev-vdW-DF2 it had the lowest surface energy of 37 endings of 9 low-index faces that aren't polar, each in its smallest cell, at chemical potentials midway between those of the film's equilibria with its two neighbouring solids. In rev-vdW-DF2's tests of this slab with Cl, CO and an adatom, a finer k-mesh than the energies' moved an energy of adsorption by up to 0.02 eV (1.4%), and more held layers by 0.11 eV (9.7%), where the percentages are of those energies' mean size.", "method": "Plane-wave PAW DFT in our DFT code. rev-vdW-DF2 made the structures and vibrations, from starts that learned potentials proposed, and r²SCAN+rVV10, optB88-vdW and RPBE are single points on those structures. optB88-vdW is close kin to rev-vdW-DF2, so their agreement shows little. RPBE has no dispersion, so it binds large fragments too weakly, to the slab and to each other. A star marks what is adsorbed. Energies are electronic, with no zero-point energy unless they say so. PET-MAD ran with D3 dispersion. The slab is Pt48Si48, with its lowest 48 atoms held, in a cell of 1.58 nm² by 30 Å, with a dipole correction. Its k-mesh is 2×2 shifted for structures and 2×2 shifted for energies, which are extrapolated from a Gaussian smearing of 0.2 eV. Each energy had a search for lower electronic states. rev-vdW-DF2's also tested for a magnet, and the other methods have spin only where it found one. In a bond or a structure the slab's atoms are marked (s) and the layer's (l), and z is from the slab's highest atom under the layer alone. Atoms count as bonded within 1.22 times the sum of their covalent radii plus 0.1 Å, and hollows of different stacking aren't told apart. Wavenumbers are with the slab held still, so by the reduced mass the stretch of a bond to one of its atoms is too low, by up to about half where that atom is much the lighter. The layer is held still too, so the stretch of a heavy atom's bond to one of its light atoms can be several times too low. The layer serves as the surface. Its atoms stay near their places in the lowest arrangement found in which all touch the slab, and none of the slab's moves by over about 1.8 Å. Each energy is taken against that layer alone. Whatever the equation names is added to the whole layer. Whether such a layer would form, or last at a process's temperature, isn't tested here. Each reactant and product is at its lowest found, in a cell of its own with the whole layer. But Si2Cl6* was sought by landing the free molecule, so a lower form may lie behind a barrier. A path may pass through such a form, and the values still count from the given one.", "the_layer_alone_in_rev-vdW-DF2": {"copies_by_their_bonds": {"Si to 1 Pt and 1 Si": 13, "Si to 1 Si": 7, "Si to 1 Pt and 2 Si": 2, "Si to 2 Pt and 1 Si": 2, "no bond to the slab": 1}, "contacts_of_bonding_length_between_copies": {"Si–Si": 39}, "it_rebuilds_the_face": "It moves atoms of the slab by up to about 0.8 Å."}, "search": "The learned potential PET-MAD began 18 scans and 40 guesses with the bonds half made, and refined the lowest. DFT tried 2 of its lowest paths, and a lower one may exist. Moves between sites are taken to be faster than the step.", "known_errors": ["Against 15 barriers of small molecules on Ru, Rh, Ir and NiAl, derived from measurements (three are those of functionals that match molecular beams, one of them RPBE), the mean absolute error was 0.41 eV (46% of the mean size) in rev-vdW-DF2, 0.50 (55%) in r²SCAN+rVV10, 0.35 (39%) in optB88-vdW and 0.16 (18%) in RPBE. On average rev-vdW-DF2 put the 7 from the gas 0.56 eV (77%) too low, the 5 splittings on the surface 0.29 eV (31%) too low and the 3 recombinations 0.28 eV (22%) too high. In rev-vdW-DF2, 29 differences between them of over 0.2 eV (0.87 on average) were 58% off, and 86% had the right sign. So rev-vdW-DF2 missed our pass mark (0.2 eV and 25%, with differences under 50% off and 85% right in sign). RPBE met it. Trends between faces are barely tested. No measured case had a halogen, a precursor or a large ligand, or was on Mo or a silicide.", "That check is of clean faces. Among spectators only two values were checked, water's binding among O on Ru and CO's barrier to burning among O on Rh (with 0.44 of a layer, against the measured 0.5), and the mean absolute error was 0.18 eV (20% of the mean size) in rev-vdW-DF2, 0.33 (37%) in r²SCAN+rVV10, 0.18 (21%) in optB88-vdW and 0.27 (30%) in RPBE. These are too few for a pass.", "A lower arrangement may exist. A fragment that is no step's reactant has seldom had such a start.", "Of 161 random states and tops on covered faces, a search twice as long from another seed found one lower by over 0.1 eV for 29 (18%), by 1.12 eV at most, and only a higher one for 25. It found one for 1 of the 2 that had none.", "In 14 random cases with no spin in the narrower cells, VASP's r²SCAN+rVV10 gave the saddles' heights over their two ends within 0.008 eV of this program's on average (1.0% of their mean size), and 0.04 eV at worst."], "outcome": "The top is a saddle that was converged on DFT's forces, with a negative curvature along its mode. DFT relaxations from its two sides gave the structures before and after it. Those could stop at 0.05 eV/Å, so either may be a shelf and no true minimum. It's the highest point of a path of several stages, not all of which DFT followed.", "top_above_the_reactants_eV": {"covered": {"rev-vdW-DF2": 0.66, "r²SCAN+rVV10": 0.87, "optB88-vdW": 0.67, "RPBE": 1.36, "range": "0.70 eV, 79% of their mean size (0.21 eV without RPBE)"}, "clean": {"rev-vdW-DF2": 0.45, "r²SCAN+rVV10": 0.43, "optB88-vdW": 0.51, "RPBE": 0.94}}, "top_above_the_free_molecule_eV": {"covered": {"rev-vdW-DF2": 0.06, "r²SCAN+rVV10": 0.26, "optB88-vdW": -0.09, "RPBE": 1.82, "range": "1.91 eV, 343% of their mean size (0.35 eV without RPBE)", "signs": "differ"}, "clean": {"rev-vdW-DF2": -0.05, "r²SCAN+rVV10": -0.14, "optB88-vdW": -0.16, "RPBE": 1.29}}, "rise_of_the_top_from_the_clean_face_eV": {"rev-vdW-DF2": 0.11, "r²SCAN+rVV10": 0.41, "optB88-vdW": 0.07, "RPBE": 0.54, "range": "0.47 eV, 166% of their mean size (0.34 eV without RPBE)", "signs": "agree"}, "rates": {"about": "By transition-state theory, at kT/h over the highest in free energy of the top and the two sides, with no tunnelling, diffusion or count of equivalent paths. Where two fragments meet, a constant is per site, and is to be multiplied by both coverages. The adsorbate's atoms vibrate harmonically on a rigid slab, with imaginary modes and those under 50 cm⁻¹ raised to that, which understates the entropy of what is loosely bound. They leave out the layer's own vibrations and the entropy of its arrangements. The products apart have no energy here, so no rise to them is counted.", "°C": [200, 300, 400], "forward": {"rev-vdW-DF2_zero_point_change_to_the_top_eV": -0.04, "rev-vdW-DF2_prefactor_over_the_top_at_300_°C_per_s": "2.0e+12", "log10_rate_constant_per_s": {"rev-vdW-DF2": [5.7, 6.9, 7.8], "r²SCAN+rVV10": [3.4, 5.0, 6.1], "optB88-vdW": [5.6, 6.8, 7.6], "RPBE": [-1.8, 0.7, 2.5], "range": [7.5, 6.2, 5.3], "range_without_RPBE": [2.3, 1.9, 1.7]}}, "from_the_gas": {"about": "Of an ideal gas that is trapped at every collision, and then either leaves or takes this step, on 15 sites a nm².", "collisions_per_site_and_s_at_10_Pa": [4900.0, 4500.0, 4100.0], "log10_chance_per_collision": {"rev-vdW-DF2": [-5.6, -5.3, -5.1], "r²SCAN+rVV10": [-7.8, -7.1, -6.6], "optB88-vdW": [-4.0, -4.0, -4.0], "RPBE": [-24.4, -20.8, -18.3], "range": [20.4, 16.8, 14.3], "range_without_RPBE": [3.8, 3.1, 2.6]}}}, "in_rev-vdW-DF2": {"apart": {"Si2Cl6*": "no bond to the slab"}, "along_the_path": {"before": {"eV_against_the_top_on_the_structures_mesh": -0.31, "parting_Si2–Si5_Å": 2.43, "bonded": "Si to 1 Si"}, "top": {"eV_against_the_top_on_the_structures_mesh": 0.0, "parting_Si2–Si5_Å": 2.98, "bonded": "Si to 1 Si"}, "after": {"eV_against_the_top_on_the_structures_mesh": -1.64, "parting_Si2–Si5_Å": 4.39, "bonded": "Si to 1 Si (×2)"}}, "at_the_top": {"bonds_to_the_slab_Å": {"Si2–Si(l)": [2.37]}, "own_bonds_Å": {"Cl1–Si2": 2.07, "Si2–Cl3": 2.09, "Si2–Cl4": 2.13, "Si5–Cl6": 2.15, "Si5–Cl7": 2.17, "Si5–Cl8": 2.1}, "bader_charge_e": -0.73, "bader_charges_e": {"Cl1": -0.71, "Si2": 1.94, "Cl3": -0.72, "Cl4": -0.74, "Si5": 1.67, "Cl6": -0.72, "Cl7": -0.73, "Cl8": -0.71}, "work_function_eV": {"the_layer_alone": 4.58, "with_it": 5.45}, "wavenumbers_cm-1": "68i 24 29 41 48 57 75 83 89 104 110 126 147 171 175 196 222 273 378 394 412 465 485 546", "structure_Å": "Cl1 0.00 0.00 5.76; Si2 1.29 0.77 4.34; Cl3 2.72 2.17 4.93; Cl4 2.58 -0.93 4.21; Si5 -0.55 3.05 4.90; Cl6 -2.56 2.28 4.91; Cl7 -0.92 5.14 4.45; Cl8 -0.11 3.26 6.94; Si(l) 0.63 1.16 2.10"}}, "notes": ["Si2Cl6* is taken as it lands from the gas, with no full bond from its Si to the slab. A form with one may be much lower, and may be the one in which it lands on another face.", "On the clean face, the reactants are still whole on both sides of the saddle, so it only changes how they're bound.", "The two faces' tops are bound in unlike ways, so their difference includes a change of path.", "In RPBE the reactant lies above the free molecule at this structure, so barriers and rates from that state mean little there."], "run_times": ["a search for a fragment's layers with the learned potential PET-MAD (124 atoms): 2,722 s on 16 vCPUs (AMD EPYC).", "anneals by molecular dynamics, and relaxations with a learned potential, and not DFT (121 atoms): 119 s on one shared H100.", "relaxations with a learned potential, and not DFT (121 atoms): 1 s on one shared H100.", "rev-vdW-DF2 relaxation of a slab in our DFT code, 5 runs (121 atoms): 119 to 180 s each on 16 vCPUs (AMD EPYC).", "rev-vdW-DF2 single point on a slab in our DFT code, with a search for lower electronic states, 4 runs (121 to 129 atoms): 53 to 2,001 s each on 16 vCPUs (AMD EPYC, Intel Xeon).", "a search for a fragment's poses with the learned potential PET-MAD (129 atoms): 1,493 s on 16 vCPUs (Intel Xeon).", "a search for a step's saddles with the learned potential PET-MAD (129 atoms): 2,102 s on 16 vCPUs (Intel Xeon).", "rev-vdW-DF2 search for a saddle and its ends in our DFT code, with the learned potential PET-MAD choosing the steps (129 atoms): 1,429 s on 16 vCPUs (Intel Xeon).", "r²SCAN+rVV10 single point on a slab in our DFT code, with a search for lower electronic states, 2 runs (121 to 129 atoms): 238 to 326 s each on 16 vCPUs (AMD EPYC).", "optB88-vdW single point on a slab in our DFT code, with a search for lower electronic states, 2 runs (121 to 129 atoms): 74 to 86 s each on 16 vCPUs (Intel Xeon).", "RPBE single point on a slab in our DFT code, with a search for lower electronic states, 2 runs (121 to 129 atoms): 38 to 65 s each on 16 vCPUs (AMD EPYC).", "rev-vdW-DF2 force constants of an adsorbate by finite differences in our DFT code, 2 runs (129 atoms): 878 to 1,925 s each on 16 vCPUs (Intel Xeon)."]}